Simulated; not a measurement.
{"formula": "CaPd2Ga", "space_group": "P6_3/mmc", "property": "optical response and colour of a metal", "method": {"name": "r²SCAN", "program": "dft", "known_error": "In our tests on 21 metals, its reflectance near 633 nm missed the measured one by 4 percentage points in the median, but by 19 to 28 in copper, TiN and AuAl₂, and in an earlier test by 38 in VN."}, "notes": ["The spectrum is that of independent particles, without local fields or spin–orbit coupling. The free electrons' damping isn't calculated, but taken as 0.1 eV. The transitions between bands are smeared by 0.1 eV, and their lifetimes, which would smooth peaks and dips, are left out.", "A reflectance is a flat surface's at normal incidence, and the colour is that of its mirror reflection in daylight. They and ε are means over polarisations. The film is free-standing and has that mean ε, and the sunlight is AM1.5G. The sphere is far smaller than the wavelength, and a value for a range is a mean over photon energy.", "The lowest plasmon is taken as the first energy at which ε₁ rises through zero with an ε₂ under 2, or under 5 if that zero is sharp. The strongest peak of energy loss can lie far higher. Over 8 eV ε₁ often grazes zero, so the plasmon can be many eV wide, and another zero could have counted. Its energy hasn't been tested against measurement."], "structure": {"cell": {"a": 4.341, "c": 9.464}, "sites": [["Ca", "2c", "1/3", "2/3", 0.25], ["Pd", "4f", "1/3", "2/3", 0.567], ["Ga", "2a", 0, 0, 0]], "relaxed_in": "r²SCAN", "starting_structure": "a calculated one from the Alexandria database"}, "values": {"unscreened_plasma_energy_of_free_electrons_eV": 6.09, "least_unscreened_plasma_energy_over_polarisations_eV": 4.7, "polarisation_of_plasmon_and_onset": "across c", "lowest_plasmon_eV": 10.94, "interband_onset_eV": null, "reflectance_percent": {"450 nm": 48, "550 nm": 46, "633 nm": 60, "650 nm": 63}, "permittivity_at_633_nm": {"ε1": -4.4, "ε2": 4.7}, "interband_ε2": {"0.5 eV": 112, "0.75 eV": 27, "1 eV": 10, "1.25 eV": 5.4, "1.5 eV": 3.9, "2 eV": 4.6, "3 eV": 5.5, "5 eV": 4.2}, "plasmonic_quality_−ε1/ε2_at_633_nm": 0.95, "colour_CIELAB": {"L*": 76, "a*": 5, "b*": 2, "C*": 6}, "sunlight_absorbed_by_an_opaque_piece_percent": 31, "daylight_through_a_10_nm_film_percent": 47, "width_of_hyperbolic_range_eV": 0.0, "absorption_of_a_small_sphere_in_water_um2_per_um3": {"400 to 700 nm": 31, "700 to 1350 nm": 7.0}, "mean_interband_ε2_from_800_to_2500_nm": 21}, "ground_state": {"method": "r²SCAN", "program": "dft", "energy_above_hull_meV_per_atom": 53, "magnetic_order": "none"}, "notes_on_the_results": {"notes": ["The free electrons' plasma energy is 6.09 eV (6.7 across c and 4.7 along c). The plasmon is given for light polarised across c, where the crystal conducts best. That polarisation's ε₁ first rises through zero at 6.83 eV, but with an ε₂ of 2.6 that is too damped to count as a plasmon. With such a loss a zero counts only if its width is under a fifth of its energy, and this one's width is more than that energy. The lowest zero that is sharp, or has little loss, is the plasmon at 10.94 eV.", "Up to 8 eV, the mean ε₂ of the transitions between bands has local peaks of 154 at 0.4 eV, 9.2 at 2.4 eV and 7.0 at 3.6 eV. For light polarised across c, the ε₂ of the transitions between bands is already over 1 at 0.3 eV, the lowest energy that is looked at, so no onset is given. A clear window, in which it stays under 1 just above the plasmon, is looked for only where the plasmon lies under 5 eV.", "At 633 nm, by axis, ε is −8.2 + 3.9i across c and 3.1 + 6.3i along c. Depending on the polarisation, it reflects 77% across c and 28% along c, a contrast of 49 points.", "Between 0.5 and 5 eV, a small sphere of it in water absorbs with its most prominent peak at 2.08 eV, where its cross-section for each volume is 31 μm² per μm³ and ε is −5.1 + 5.1i for the polarisation that absorbs most. By 5 eV that cross-section has risen further, to 81. The sphere's plasmon needs ε₁ near −3.5 and a small ε₂.", "From 3.93 eV to 5.54 eV, ε₁ is negative for one polarisation and positive for another, and that is the widest of several such stretches. But to count as hyperbolic it has to be larger in size than ε₂ in both, and no such range is 0.05 eV wide. Within that stretch it comes nearest at 4.68 eV, where ε is −1.9 + 4.1i across c and 1.1 + 4.9i along c."]}, "run_times": {"this_property": ["r²SCAN single point with independent-particle optics (8 atoms, 500 k-points, 137 bands, k·p interpolation between the k-points): 84 s on 4 vCPUs (AMD EPYC)."]}}